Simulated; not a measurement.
{"formula": "NbFeRhPt", "space_group": "Pmmm", "property": "orbital make-up of the electronic states", "method": {"name": "r²SCAN, with Löwdin's projections of the states", "program": "our DFT code", "known_error": "In our tests on 61 crystals, our DFT code and VASP agreed within 0.05 eV on a centre and 1 point on a share nine times in ten, but another choice of orbitals often changes a share by 10 to 60% of itself, and typically moves a centre by 0.1 eV, or by 0.3 for an early metal's d and 0.7 for a metal's p."}, "notes": ["Our DFT code projects the states on free atoms' orbitals, made orthogonal by Löwdin's method, and our own script averages over energy, so counts and shares are approximate.", "A shell's centre is the mean energy of the middle 80% of its filled states, over all its element's atoms, and its marks are the means around their 10% and 90% points. Its count includes its share of the bonds, so a formally empty shell has one too.", "Energies are from the Fermi level, and states are counted down to −12 eV, or −17 for Nb 4d. A shell may have gaps between its marks, so its centre is a mean and needn't be a level. Weight in a distant band can pull a mark far out, and the centre too.", "Densities of states are of both spins, and are converged to about 5%, except beside narrow peaks and in dips. Those at the Fermi level are averaged over about 0.1 eV, so beside a steep edge they take in its tail.", "The rest of the states lies in shells that aren't named, such as most elements' outer s, or in no orbital, as between the atoms. Most metals' empty p shells aren't projected on, so their neighbours' counts and shares take in part of that weight.", "These states are calculated without spin–orbit coupling, which would split Pt 5d.", "The remaining notes are on the crystal's structure and ground state.", "r²SCAN puts the magnetic metals Cr, Fe and Co too low in energy beside many of their compounds, so one that has been made can seem unstable, most of all where that element is among its competing phases.", "r²SCAN can give a metal moments that are too large, or that the real one lacks, and can choose the wrong order."], "structure": {"cell": {"a": 3.825, "b": 3.836, "c": 3.955}, "sites": [["Nb", "1a", 0, 0, 0], ["Fe", "1d", 0.5, 0, 0.5], ["Rh", "1f", 0.5, 0.5, 0], ["Pt", "1g", 0, 0.5, 0.5]], "relaxed_in": "r²SCAN", "starting_structure": "a calculated one from the Alexandria database"}, "values": {"filled_shells": {"Nb 4d": {"electrons_per_atom": 4.2, "centre_eV": -3.47, "lower_mark_eV": -6.1, "upper_mark_eV": -0.9}, "Fe 3d": {"electrons_per_atom": 6.6, "centre_eV": -2.98, "lower_mark_eV": -5.2, "upper_mark_eV": -0.9}, "Rh 4d": {"electrons_per_atom": 8.3, "centre_eV": -3.28, "lower_mark_eV": -5.7, "upper_mark_eV": -1.3}, "Pt 5d": {"electrons_per_atom": 8.9, "centre_eV": -4.44, "lower_mark_eV": -6.0, "upper_mark_eV": -1.9}}, "states_at_the_fermi_level_per_eV_per_atom": 0.34, "mean_states_per_eV_per_atom_in_ranges_from_the_fermi_level": {"−1.5 to 0 eV": 0.74, "−0.3 to 0 eV": 0.34, "0 to 0.3 eV": 0.39, "0 to 1.5 eV": 1.06}, "shares_at_the_fermi_level_percent": {"Fe 3d": 34, "Nb 4d": 31, "Rh 4d": 16, "Pt 5d": 9, "the rest": 10}, "states_at_the_fermi_level_per_eV_per_atom_of_its_element": {"Nb 4d": 0.42, "Fe 3d": 0.46, "Rh 4d": 0.21, "Pt 5d": 0.12}}, "ground_state": {"method": "r²SCAN", "program": "our DFT code", "energy_above_hull_meV_per_atom": 27, "magnetic_order": "ferrimagnetic"}, "notes_on_the_results": {"notes": ["Within 1.5 eV of the Fermi level the density of states, per eV and atom and averaged over about 0.1 eV, is highest (1.45) at +1.45 eV. Within 1.5 eV of the Fermi level it is lowest (0.33) at −0.10 eV."]}, "run_times": {"this_property": ["Our DFT code, r²SCAN single point with density of states (4 atoms, 9×9×9 k-mesh, 17×17×17 k-mesh for the density of states, spin-polarised): 21 s on 16 vCPUs (AMD EPYC)."]}}